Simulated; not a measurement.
{"formula": "Ge5Te4Se", "space_group": "I4/mmm", "property": "electronic permittivity and Born charges", "method": {"name": "HSE06 perturbation theory, with the ions held, on the structure from r²SCAN+rVV10", "program": "dft", "known_error": "In our tests of HSE06 on 19 crystals without moments, the electronic permittivity was typically 2% from the measured one, and at worst 35% too low."}, "caution": "Some of these results are doubtful; see the notes after them.", "values": {"electronic_permittivity": null, "refractive_index": null, "principal_refractive_indices": null, "birefringence": null, "reflectance_below_the_gap": null, "electronic_polarisability_Å3_per_formula_unit": null, "electronic_permittivity_tensor": null, "born_charges_e": null}, "structure": {"cell": {"a": 4.158, "c": 29.33}, "sites": [["Ge", "2a", 0, 0, 0], ["Ge", "4e", 0, 0, 0.2013], ["Ge", "4e", 0, 0, 0.4046], ["Te", "4e", 0, 0, 0.0994], ["Te", "4e", 0, 0, 0.3012], ["Se", "2b", 0, 0, 0.5]], "relaxed_in": "r²SCAN+rVV10", "starting_structure": "a calculated one from the Materials Project"}, "ground_state": {"method": "r²SCAN+rVV10", "program": "dft", "energy_above_hull_meV_per_atom": 70, "magnetic_order": "none"}, "notes_on_the_results": {"notes": ["The numbers that follow are only as calculated, and are too unsure to count as results. The response to a field didn't converge with the k-points of our usual mesh, and no finer one was run.", "Electronic permittivity ε∞, with the ions held: 46.32 in the plane of a and b and 48.88 along c, with a mean of 47.17. Well below the gap and above the vibrations, the mean gives a refractive index of 6.868, and the birefringence is 0.185, with the higher index for a field along c.", "Born charges in e, as means over directions: Ge1 +8.10 (principal values +6.80, +6.80 and +10.70), Ge2 +10.06, Ge3 +9.72, Te1 −9.77, Te2 −9.92, Se −8.27 (principal values −10.22, −7.30 and −7.30).", "Where the gap without exact exchange is narrow or closed, as it is here, HSE06's electronic permittivity can be far off.", "Spin–orbit coupling closes the gap in r²SCAN+rVV10, so these values, which leave it out, may be far off.", "The structure's stability wasn't tested in HSE06. In r²SCAN+rVV10 a vibration at Γ is imaginary, at 119i cm⁻¹.", "The remaining notes are on the crystal's structure and ground state.", "In r²SCAN+rVV10, a gap as narrow as this crystal's is often half the real one, or less."]}, "run_times": {"this_property": ["HSE06 single point (10 atoms, 49 k-points): 24 s on 16 vCPUs (AMD EPYC).", "HSE06 DFPT permittivity and Born charges with their ground state (10 atoms, 49 k-points): 17 min on 32 vCPUs (AMD EPYC).", "Together these used 9.3 vCPU-hours."]}}